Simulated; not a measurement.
{"formula": "Ba2LaSbO6", "space_group": "Pn-3", "property": "lattice thermal conductivity", "of": {"temperature_K": 300}, "method": {"name": "harmonic phonons by finite displacements in r²SCAN", "program": "Our DFT code for the forces and phonopy 4.13 for the interpolation, with our own scripts for the force constants and sums", "known_error": "In our tests of r²SCAN, 11 of 136 crystals with a measured structure had an imaginary mode, and in 7 crystals whose lowest mode was at 20i to 73i cm⁻¹, VASP's lay within 9 cm⁻¹ of it."}, "notes": ["The values leave out spin–orbit coupling.", "The remaining notes are on the crystal's structure and ground state.", "The gap in r²SCAN is typically 20 to 30% too narrow, by our tests."], "caution": "Some of these results are doubtful; see the notes after them.", "values": {"conductivity_W_per_m_K": null}, "structure": {"origin_choice": 2, "cell": {"a": 8.659}, "sites": [["Ba", "2a", 0.25, 0.25, 0.25], ["Ba", "6d", 0.25, 0.75, 0.75], ["La", "4b", 0, 0, 0], ["Sb", "4c", 0.5, 0.5, 0.5], ["O", "24h", 0.0165, 0.518, 0.7709]], "relaxed_in": "r²SCAN", "starting_structure": "a calculated one from the Materials Project"}, "ground_state": {"method": "r²SCAN", "program": "our DFT code", "energy_above_hull_meV_per_atom": 7, "magnetic_order": "none"}, "notes_on_the_results": {"notes": ["No conductivity was calculated, since the Boltzmann equation needs every phonon to be real.", "There are imaginary modes at 2 of the 4 wavevectors that were calculated. The lowest calculated mode is 71i cm⁻¹ at Γ. It has 92% of its kinetic energy on O. O moves furthest. So the crystal would distort at 0 K, unless zero-point motion prevents it. Heat can make such a structure stable, which harmonic phonons can't show.", "The remaining notes are on the crystal's structure and ground state.", "The crystal lies 7 meV per atom above another structure of this formula, one from the Materials Project in space group R-3."]}, "run_times": {"this_property": ["Our DFT code, r²SCAN single point (40 atoms, 16 k-points): 33 s on 4 vCPUs (Intel Xeon).", "Our DFT code, r²SCAN single point, 51 runs: from 9 s (40 atoms, 16 k-points) to 80 s (80 atoms, 8 k-points) on 16 vCPUs, summing to 29 min.", "Our DFT code, r²SCAN DFPT permittivity and Born charges with their ground state (40 atoms, 3×3×3 k-mesh, further k-points of its own for the field's response): 43 s on 16 vCPUs (Intel Xeon).", "phonopy, phonon spectrum and thermal properties from given force constants (40 atoms): 4 s on 4 vCPUs (AMD EPYC).", "phonopy, phonon density of states from given force constants (40 atoms): 2 s on 4 vCPUs (AMD EPYC).", "Together these used 8.0 vCPU-hours."]}}